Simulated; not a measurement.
{"formula": "HfTi2Ni3PdAs4", "space_group": "Pm", "property": "relaxed structure and formation energy", "method": {"name": "r²SCAN", "program": "dft", "known_error": "On compounds other than oxides and halides in our tests, it missed measured formation enthalpies by 0.06 eV per atom and volumes by 1.6% on average. Its competing phases and elements may have used any of our builds. Put on one zero, their energies agreed within 0.13 meV per atom in nine of ten, but about one magnetic run in fifty ended in another state."}, "notes": ["A learned potential took the relaxation's first steps, and DFT finished it. No distortion of lower symmetry was looked for, except any that an order of spins or orbitals brings, so the crystal may be unstable against one.", "The values with spin–orbit coupling rest on a further run, with no atom moved. All the others leave it out.", "The hull is built from a list of measured and predicted phases of these elements, in the same method. Most of those were relaxed by a learned potential and then loosely by DFT, which in a few left the potential's cell as it was.", "In our tests the cohesive energies of 22 transition metals missed by 0.4 eV per atom on average, and a compound carries its elements' errors in proportion.", "A label such as Ti1 counts that element's sites, in the structure's order.", "The formation energy is relative to hcp Hf, ω-Ti (lower in r²SCAN than its usual form), ferromagnetic fcc Ni, fcc Pd (ferromagnetic in r²SCAN, unlike the real metal; the moments lower that metal by about 10 meV per Pd atom) and black As (not its usual form).", "Our list of phases has no other structure of this formula, so none was compared."], "caution": "Some of these results are doubtful; see the notes after them.", "values": {"formation_energy_eV_per_atom": -0.752, "energy_above_hull_meV_per_atom": 33, "cohesive_energy_eV_per_atom": 4.87, "band_gap_eV": 0.0, "states_at_fermi_level_per_eV_per_atom": 0.19, "unenhanced_sommerfeld_coefficient_mJ_per_K2_per_mol_of_atoms": 0.44, "density_g_per_cm3": 8.39, "volume_Å3_per_atom": 15.41, "magnetic_order": "none", "formation_energy_with_spin_orbit_eV_per_atom": -0.752, "band_gap_with_spin_orbit_eV": 0.0, "states_at_fermi_level_with_spin_orbit_per_eV_per_atom": 0.19, "dimensions_of_bonding": 3, "is_polar": true, "nearest_neighbours_Å": {"Ni–As": 2.3, "Pd–As": 2.51, "Ti–As": 2.55, "Hf–As": 2.71}, "neighbours": {"Hf": "5 As (1 at 2.71, 2 at 2.74 and 2 at 2.83 Å), 4 Ni (1 at 2.80, 2 at 2.83 and 1 at 3.06 Å), 2 Pd at 2.87 Å and 4 Ti (1 at 3.25, 2 at 3.27 and 1 at 3.36 Å)", "Ti1": "5 As (2 at 2.55, 1 at 2.56 and 2 at 2.72 Å), 4 Ni (1 at 2.81, 2 at 2.87 and 1 at 3.10 Å), 2 Pd at 2.91 Å and 2 Hf at 3.25 and 3.36 Å", "Ti2": "5 As (2 at 2.65, 1 at 2.66 and 2 at 2.72 Å), 1 Pd at 2.76 Å, 5 Ni (2 at 2.80, 1 at 2.96 and 2 at 3.00 Å) and 2 Hf at 3.27 Å [1 more As at 3.58 Å]", "Ni1": "4 As (1 at 2.33, 2 at 2.39 and 1 at 2.62 Å), 2 Pd at 2.64 Å, 3 Ti (2 at 2.80 and 1 at 3.10 Å) and 1 Hf at 2.80 Å", "Ni2": "4 As (3 at 2.30 and 1 at 2.38 Å), 2 Ni at 2.73 Å, 3 Ti (1 at 2.81 and 2 at 3.00 Å) and 1 Hf at 3.06 Å [NiAs₄ tetrahedron, angles 92 to 116°]", "Ni3": "4 As (2 at 2.40, 1 at 2.42 and 1 at 2.48 Å), 2 Ni at 2.73 Å, 2 Hf at 2.83 Å and 3 Ti (2 at 2.87 and 1 at 2.96 Å)", "Pd": "4 As (1 at 2.51, 2 at 2.52 and 1 at 2.59 Å), 2 Ni at 2.64 Å, 3 Ti (1 at 2.76 and 2 at 2.91 Å) and 2 Hf at 2.87 Å [PdAs₄ tetrahedron, angles 95 to 115°]", "As1": "4 Ni (1 at 2.33, 1 at 2.38 and 2 at 2.40 Å), 2 Ti at 2.65 Å and 1 Hf at 2.71 Å", "As2": "2 Ni at 2.30 and 2.62 Å, 2 Pd at 2.52 Å and 3 Ti (1 at 2.56 and 2 at 2.72 Å)", "As3": "3 Ni (2 at 2.39 and 1 at 2.48 Å), 2 Ti at 2.55 Å, 1 Pd at 2.59 Å and 2 Hf at 2.83 Å", "As4": "3 Ni (2 at 2.30 and 1 at 2.42 Å), 1 Pd at 2.51 Å, 3 Ti (1 at 2.66 and 2 at 2.72 Å) and 2 Hf at 2.74 Å"}, "shortest_distances_of_other_pairs_Å": {"Hf–Hf": 3.73, "Ti–Ti": 3.73, "Pd–Pd": 3.73}, "lowest_mixture_of_other_formulas": [{"formula": "Ti3Ni4As4", "space_group": "Pm", "share_of_atoms": 0.667, "formation_energy_eV_per_atom": -0.76, "structure_is_from": "OQMD"}, {"formula": "Hf3Pd4As4", "space_group": "Pm", "share_of_atoms": 0.215, "formation_energy_eV_per_atom": -0.847, "structure_is_from": "OQMD"}, {"formula": "Hf3Ni3As4", "space_group": "I-43d", "share_of_atoms": 0.1, "formation_energy_eV_per_atom": -0.851, "structure_is_from": "Alexandria"}, {"formula": "HfPd5As", "space_group": "P4/mmm", "share_of_atoms": 0.017, "formation_energy_eV_per_atom": -0.684, "structure_is_from": "Alexandria"}, {"formula": "NiPd2As2", "space_group": "Ibam", "share_of_atoms": 0.002, "formation_energy_eV_per_atom": -0.381, "structure_is_by_analogy": true}], "energy_above_that_mixture_meV_per_atom": 33}, "structure": {"cell": {"a": 6.295, "b": 3.729, "c": 7.221, "beta": 91.07}, "sites": [["Hf", "1a", 0, 0, 0], ["Ti", "1a", 0.4936, 0, 0.1408], ["Ti", "1b", 0.9308, 0.5, 0.6317], ["Ni", "1a", 0.0904, 0, 0.381], ["Ni", "1a", 0.5923, 0, 0.7627], ["Ni", "1b", 0.3082, 0.5, 0.8814], ["Pd", "1b", 0.8252, 0.5, 0.2584], ["As", "1a", 0.224, 0, 0.6835], ["As", "1a", 0.6845, 0, 0.4563], ["As", "1b", 0.2334, 0.5, 0.2172], ["As", "1b", 0.69, 0.5, 0.9298]], "relaxed_in": "r²SCAN", "before_relaxation": {"source": "a calculated one from the Open Quantum Materials Database", "space_group": "Pm", "cell": {"a": 6.301, "b": 3.749, "c": 7.281, "beta": 90.84}, "sites": [["Hf", "1a", 0, 0, 0], ["Ti", "1a", 0.493, 0, 0.139], ["Ti", "1b", 0.9294, 0.5, 0.6319], ["Ni", "1a", 0.0904, 0, 0.3808], ["Ni", "1a", 0.5934, 0, 0.7626], ["Ni", "1b", 0.3064, 0.5, 0.8804], ["Pd", "1b", 0.8225, 0.5, 0.2599], ["As", "1a", 0.2229, 0, 0.6826], ["As", "1a", 0.6781, 0, 0.4556], ["As", "1b", 0.2335, 0.5, 0.2176], ["As", "1b", 0.6906, 0.5, 0.931]]}}, "notes_on_the_results": {"notes": ["The states at the Fermi level are averaged over about 0.1 eV. Its bands overlap so little that this average may be what gives it most of them, so they and the Sommerfeld coefficient are only rough.", "Through its 5 As, Hf shares edges with 2 Hf, 4 Ti, 4 Ni and 2 Pd, and corners with 4 Ti and 8 Ni. Through its 5 As, Ti1 shares edges with 2 Hf, 2 Ti, 4 Ni and 2 Pd, and corners with 4 Hf, 4 Ti (Ti–As–Ti 132 to 137°), 6 Ni and 2 Pd. Through its 5 As, Ti2 shares edges with 2 Hf, 2 Ti, 5 Ni and 1 Pd, and corners with 4 Ti (Ti–As–Ti 132 to 137°), 5 Ni and 3 Pd. Through its 4 As, Ni1 shares edges with 1 Hf, 3 Ti and 2 Pd, and corners with 3 Hf, 3 Ti and 8 Ni (Ni–As–Ni 102 to 129°). Through its 4 As, Ni2 shares edges with 1 Hf, 3 Ti and 2 Ni, and corners with 3 Hf, 5 Ti, 4 Ni (Ni–As–Ni 108 to 124°) and 4 Pd. Through its 4 As, Ni3 shares edges with 2 Hf, 3 Ti and 2 Ni, and corners with 2 Hf, 3 Ti, 6 Ni (Ni–As–Ni 102 to 129°) and 2 Pd. Through its 4 As, Pd shares edges with 2 Hf, 3 Ti and 2 Ni, and corners with 5 Ti, 6 Ni and 2 Pd (Pd–As–Pd 95°).", "No lower state came from starting with parallel or opposed spins.", "It has no gap, as the valence and conduction bands overlap, by at least 0.19 eV.", "With spin–orbit coupling it has no gap, as the valence and conduction bands overlap by at least 0.19 eV. Without it there is none, as they overlap by at least 0.19 eV. The two overlaps come from different k-points, so a change in them needn't all be the coupling's.", "Its bands, in r²SCAN, touch or overlap only slightly, and that functional can close a real gap."]}, "run_times": {"relaxation_and_ground_state": ["The learned potential PET-OMat, first guess at the structure, which DFT may not use (11 atoms): 10 s on 4 vCPUs (AMD EPYC).", "r²SCAN single point, 5 runs (11 atoms): from 28 s (180 k-points, light settings) to 35 s (200 k-points, light settings) on 4 vCPUs (AMD EPYC), summing to 2.7 min.", "r²SCAN single point, 9 runs: from 12 s (11 atoms, 192 k-points, spin-polarised, light settings) to 67 s (22 atoms, 96 k-points, spin-polarised, light settings) on 16 vCPUs (AMD EPYC), summing to 4.8 min.", "r²SCAN relaxation (11 atoms, 216 k-points, 6 steps): 28 s on 16 vCPUs (AMD EPYC).", "r²SCAN single point with band energies, 3 runs (11 atoms, 280 k-points): from 14 s (bands at 25 k-points) to 99 s (bands at 1,166 k-points) on 16 vCPUs (AMD EPYC), summing to 2.5 min.", "r²SCAN single point with band energies (11 atoms, 280 k-points, bands at 10 k-points): 48 s on 4 vCPUs (AMD EPYC).", "r²SCAN single point with density of states (11 atoms, 108 k-points, 864-point k-mesh for the density of states): 17 s on 16 vCPUs (AMD EPYC).", "r²SCAN+SOC single point with density of states (11 atoms, 108 k-points, 864-point k-mesh for the density of states): 75 s on 16 vCPUs (AMD EPYC).", "r²SCAN+SOC single point with band energies (11 atoms, 108 k-points, bands at 14 k-points): 27 s on 16 vCPUs (AMD EPYC).", "Together these used 2.8 vCPU-hours."]}}